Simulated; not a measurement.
{"formula": "RbGeI3", "space_group": "Pm-3m", "property": "band gap", "method": {"name": "HSE06, without phonons or spin–orbit coupling, but for the values that name the coupling", "program": "dft", "known_error": "In our tests on 31 oxides and halides of Zn, Cd, Ga, In, Ge, Sn or Sb, HSE06's gap was nearly always narrower than the measured one, by 0.55 eV on average."}, "notes": ["The change that spin–orbit coupling makes to the gap is from HSE06 made self-consistent with it.", "If this is a halide perovskite, its gap with the coupling is far too narrow: in our tests by 0.5 eV with germanium, and in static cubic cells by 1.1 to 2.1 with tin and 1.5 with lead.", "The remaining notes are on the crystal's structure and ground state.", "A real form can lie above another if it is made at high pressure or temperature. DFT can also misrank two forms, as r²SCAN puts rutile above anatase, and hcp Co above bcc.", "The ground state's two gaps alone don't show whether spin–orbit coupling has inverted the bands."], "structure": {"cell": {"a": 5.848}, "sites": [["Rb", "1a", 0, 0, 0], ["Ge", "1b", 0.5, 0.5, 0.5], ["I", "3c", 0, 0.5, 0.5]], "relaxed_in": "r²SCAN+rVV10", "starting_structure": "a calculated one from the Materials Project"}, "values": {"band_gap_eV": 0.63, "gap_type": "direct", "valence_top_at": "R", "conduction_bottom_at": "R", "least_direct_gap_eV": 0.63, "band_gap_with_spin_orbit_eV": 0.38, "least_direct_gap_with_spin_orbit_eV": 0.38}, "ground_state": {"method": "r²SCAN+rVV10", "program": "dft", "energy_above_hull_meV_per_atom": 41, "band_gap_eV": 0.38, "band_gap_with_spin_orbit_eV": 0.17, "magnetic_order": "none"}, "notes_on_the_results": {"notes": ["The remaining notes are on the crystal's structure and ground state.", "The crystal lies 41 meV per atom above another structure of this formula, one from the Materials Project in space group P2_12_12_1."]}, "run_times": {"this_property": ["HSE06 single point with band energies (5 atoms, 5×5×5 k-mesh, bands at 2 k-points): 15 s on 16 vCPUs (AMD EPYC).", "HSE06+SOC single point with band energies, 3 runs (5 atoms, 5×5×5 k-mesh): from 2.1 min (bands at 3 k-points) to 2.5 min (bands at 1 k-point) on 16 vCPUs (AMD EPYC), summing to 7.2 min.", "Together these used 2.0 vCPU-hours."]}}